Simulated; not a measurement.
{"formula": "Co3MnSe4", "space_group": "P-43m", "property": "electronic permittivity and Born charges", "method": {"name": "HSE06 perturbation theory, with the ions held, on the structure from r²SCAN, in its magnetic order and averaged over that order's domains", "program": "dft", "known_error": "In our tests of HSE06 on 15 magnetic insulators, beside four in which it gave no value or didn't finish, the electronic permittivity was typically 6% from the measured one, and no crystal's mean error was much over 10%, except in two compounds of Eu, whose values were 20 and 51% too high."}, "notes": ["The indices and the reflectance, at normal incidence, hold well below the gap and above the vibrations, and the polarisability is by Clausius and Mossotti's relation.", "Tensors have x along a and y in the plane of a and b, and a Born tensor is that of the atom at its site's listed position, with a row for each direction of the field.", "The structure's stability wasn't tested in HSE06.", "The remaining notes are on the crystal's structure and ground state.", "r²SCAN's large moments can open a gap in a chalcogenide or pnictide of Fe, Co or Ni that is really a metal, as FeSe is, though a real gap may also be over twice as wide.", "r²SCAN can choose the wrong magnetic order, or give one to a crystal that really has none."], "caution": "Some of these results are doubtful; see the notes after them.", "structure": {"cell": {"a": 5.556}, "sites": [["Co", "3c", 0, 0.5, 0.5], ["Mn", "1b", 0.5, 0.5, 0.5], ["Se", "4e", 0.244, 0.244, 0.244]], "relaxed_in": "r²SCAN", "starting_structure": "a calculated one from the Alexandria database"}, "values": {"electronic_permittivity": 7.05, "refractive_index": 2.65, "principal_refractive_indices": [2.654, 2.654, 2.654], "birefringence": 0.0, "reflectance_below_the_gap": 0.205, "electronic_polarisability_Å3_per_formula_unit": 27.4, "electronic_permittivity_tensor": [[7.05, 0, 0], [0, 7.05, 0], [0, 0, 7.05]], "born_charges_e": [{"site": "Co", "mean": 1.36, "tensor": [[2.12, 0, 0], [0, 0.97, 0], [0, 0, 0.97]]}, {"site": "Mn", "mean": 1.26}, {"site": "Se", "mean": -1.33, "tensor": [[-1.33, 0.22, 0.22], [0.22, -1.33, 0.22], [0.22, 0.22, -1.33]]}]}, "ground_state": {"method": "r²SCAN", "program": "dft", "energy_above_hull_meV_per_atom": 66, "magnetic_order": "antiferromagnetic"}, "notes_on_the_results": {"notes": ["Where the gap without exact exchange is narrow or closed, as it is here, HSE06's electronic permittivity can be far off.", "The remaining notes are on the crystal's structure and ground state.", "In its magnetic order, a distortion strains the crystal by up to 1.8% and shifts atoms by up to 0.06 Å, which is averaged out in the structure that is given."]}, "run_times": {"this_property": ["HSE06 single point (16 atoms, 24 k-points, spin-polarised): 54 s on 16 vCPUs (AMD EPYC).", "HSE06 DFPT permittivity and Born charges with their ground state (16 atoms, 24 k-points, further k-points of its own for the field's response, spin-polarised): 54 min on 32 vCPUs (Intel Xeon).", "Together these used 29 vCPU-hours."]}}